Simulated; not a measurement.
{"material": "amorphous Hf₃₉Al₃₄Si₂₇ oxide", "nominal_atomic_percent": {"Al": 12.01, "Hf": 13.78, "O": 64.66, "Si": 9.54}, "how_its_cells_were_made": "The learned potential PET-MAD-S 1.6 cooled 6 melts of about 100 atoms (starting temperature 4100 to 4500 K) at 91 to 99 K/ps, with its pressure corrected to DFT's, to 45% of their starting temperature, and then to 300 K in a few ps. VASP, in r²SCAN+rVV10 without spin, then relaxed each glass's atoms and volume at 0 K. Springs kept the hot anions from pairing. So fast a quench leaves more disorder than a real glass has, and the composition may really crystallise or unmix.", "cell": "Number 5 of 6. One cell's values scatter about the glass's.", "atoms_in_the_cell": {"Al": 12, "Hf": 13, "O": 64, "Si": 10}, "structure": {"method": "A learned potential's quench, last relaxed in r²SCAN+rVV10 by our DFT code.", "cubic_cell_side_angstrom": 10.64, "positions_angstrom": {"Al": [[4.89, 8.02, 5.19], [8.46, 2.35, 1.74], [9.68, 4.33, 8.3], [10.22, 7.25, 7.47], [1.49, 7.21, 9.43], [0.2, 5.56, 5.37], [9.25, 6.86, 2.6], [1.94, 7.62, 6.09], [4.25, 7.42, 8.08], [10.52, 8.73, 4.39], [3.48, 4.94, 5.7], [9.42, 9.17, 0.01]], "Hf": [[4.81, 2.3, 4.8], [0.33, 1.48, 4.23], [1.04, 4.89, 0.66], [3.24, 2.25, 10.53], [8.59, 6.6, 9.85], [6.48, 5.51, 4.26], [3.45, 10.01, 9.4], [7.04, 8.77, 8.07], [5.67, 2.47, 8.17], [8.1, 9.93, 3.07], [0.22, 0.98, 0.62], [4.77, 8.6, 2.26], [2.4, 1.53, 7.17]], "O": [[10.32, 5.33, 7.03], [8.94, 10.42, 1.37], [5.47, 7.32, 0.96], [7.42, 5.87, 5.91], [1.35, 2.9, 0.54], [9.51, 5.75, 4.15], [2.23, 10.35, 7.95], [5.11, 9.11, 8.6], [9.9, 10.41, 4.21], [1.23, 7.03, 0.57], [10.35, 7.89, 9.31], [10.17, 5.16, 1.96], [1.6, 9.17, 5.12], [10.14, 1.83, 2.37], [7.12, 5.52, 0.09], [8.82, 8.23, 3.68], [8.48, 7.39, 7.75], [3.66, 3.15, 6.35], [6.2, 3.59, 4.53], [8.39, 3.57, 2.99], [0.18, 3.68, 4.33], [4.08, 1.3, 8.7], [3.1, 7.97, 9.4], [6.0, 4.16, 7.29], [5.28, 5.12, 2.3], [7.28, 0.41, 4.51], [7.85, 8.72, 9.86], [0.79, 1.62, 6.1], [2.85, 8.78, 1.67], [4.01, 3.04, 1.5], [8.05, 5.03, 8.42], [3.41, 0.65, 5.57], [3.91, 9.19, 4.1], [2.11, 3.15, 8.5], [5.81, 7.67, 3.68], [2.56, 5.18, 1.95], [4.76, 6.08, 5.17], [3.61, 3.91, 4.0], [3.65, 7.98, 6.49], [4.57, 0.65, 0.51], [10.15, 5.19, 9.81], [5.87, 1.33, 6.44], [10.59, 7.5, 5.7], [5.97, 6.78, 7.98], [2.19, 5.43, 9.64], [9.57, 2.61, 8.22], [4.75, 1.16, 3.17], [0.48, 9.5, 0.78], [1.9, 0.53, 3.49], [6.19, 10.0, 2.07], [7.85, 10.39, 7.18], [7.22, 1.72, 9.11], [9.18, 2.39, 0.13], [9.7, 0.3, 9.61], [6.85, 1.8, 1.61], [2.08, 0.59, 10.49], [1.96, 5.9, 5.34], [3.55, 5.53, 7.53], [9.14, 7.55, 0.97], [6.07, 9.17, 5.99], [4.35, 3.75, 9.42], [7.52, 6.15, 2.53], [1.35, 7.28, 7.68], [0.52, 7.88, 2.92]], "Si": [[3.81, 4.33, 2.43], [6.35, 6.03, 1.37], [3.07, 4.48, 8.65], [6.79, 0.02, 5.99], [2.74, 10.23, 4.54], [8.83, 1.69, 9.31], [5.55, 0.91, 1.8], [1.31, 8.31, 1.55], [6.88, 5.5, 7.38], [9.73, 4.35, 3.32]]}}, "density": {"method": "The volume that VASP's r²SCAN+rVV10 gave after the learned potential's quench.", "known_error": "It was 4% from the measured density (root mean square) in 45 oxide glasses and dense films.", "g_per_cm3": 5.44}, "thermal_conductivity": {"method": "Calculated by the harmonic theory of Allen and Feldman, in r²SCAN+rVV10 without spin, by our plane-wave PAW DFT code. That relaxed the cell's atoms again at its volume, to 0.003 eV/Å, and found its force constants by perturbation theory, at 500 eV and Γ. They were interpolated to 4×4×4 wavevectors, with the long-ranged forces of the Born charges. A mode's diffusivity sums its couplings to the others by the heat flux, and we gave that sum's delta function a Gaussian's standard deviation of 1.4 meV, which is four spacings of the lower half of the modes. The modes have Bose–Einstein statistics, and the structure is frozen at every temperature. Anharmonicity, the long free paths of sound waves, any electrons' heat and a film's interfaces are left out.", "known_error": "It usually reads low, and it failed its check on films. For about 55 bulk oxide glasses at room temperature, it gave a median 0.8 of the measured value, and 0.65 to 1.1 for eight in ten. About a quarter of those were measured as diffusivities, which we multiplied by our own heat capacities. For 19 oxide and nitride films the median was 0.8 too, but that range was 0.5 to 1.6, and it predicted the changes between one laboratory's films no better than assuming none. In–Zn and In–Ga–Zn oxides read 0.45 to 0.75, and no oxide of Hf or Zr could be checked. Other temperatures are nearly unchecked, and the cold values can be much lower still, as Si₃N₄'s was at 100 K.", "at_300_k_w_per_m_k": 0.772, "along_x_y_and_z_at_300_k_w_per_m_k": [0.809, 0.72, 0.787], "by_temperature_w_per_m_k": {"100 K": 0.346, "150 K": 0.499, "200 K": 0.617, "250 K": 0.705, "300 K": 0.772, "400 K": 0.861, "500 K": 0.914, "600 K": 0.947}}, "dielectric_response": {"method": "Perturbation theory in r²SCAN+rVV10 by our DFT code, on a shifted 2×2×2 mesh, with the ions' part from the harmonic modes at Γ. One soft mode can dominate that part in a cell.", "known_error": "These weren't themselves checked against measurements. In 356 oxide cells both constants were a median 2% above those of a method in VASP, whose static constant erred by about 25% against measured oxides. That one was 1.6 to 1.8 times too high for five of nine films with much La or Zr, and only 0.4 to 0.6 of the four highest measured constants, those of Nb₂O₅, SrTa₂O₆, LaLuO₃ and a bismuth borate.", "electronic_dielectric_constant": 3.2, "static_dielectric_constant": 9.83, "mean_born_charges_e": {"Al": 2.94, "Hf": 4.58, "O": -2.01, "Si": 3.41}}, "run_times": ["r²SCAN+rVV10 relaxation, perturbation theory with a field and Allen–Feldman sums in our DFT code (99 atoms): 470 s on 16 vCPUs (AMD EPYC)."]}